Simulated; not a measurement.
{"formula": "LaPaN2Te", "space_group": "I4mm", "property": "lattice thermal conductivity", "of": {"temperature_K": 300}, "method": {"name": "the phonons' Boltzmann equation with three-phonon, four-phonon and isotope scattering, and wave-like tunnelling between branches, on forces from r²SCAN", "program": "The DFT code, phono3py 4.13 and FourPhonon 1.3, with our own scripts for the force constants", "known_error": "In our test of r²SCAN near 300 K on 44 crystals that are bonded in three dimensions, it lay typically 13% above single crystals' measured values and 50% above polycrystals', and one in ten was off by a factor of 2."}, "notes": ["The crystal is taken as perfectly ordered, and any mixing of its elements on one kind of site, as in a solid solution, would usually lower the conductivity, and greatly if their masses differ widely.", "The conductivity is a mean over directions, for the perfect lattice as it is at 0 K, whether or not that survives to this temperature.", "The force constants were fitted to the forces in 138 randomly displaced supercells, with Born charges found by perturbation theory with r²SCAN.", "The strongest bonds set the cubic forces' share, which says little of a loosely held atom.", "The carriers' medians are weighted by the heat that each mode carries, and that of the free path needn't be the product of the other two. These medians follow whichever modes still carry the heat, so more scattering can raise them.", "The carriers' speed along a direction is only its part that way, and the figures that name no direction are of the mean.", "Branches are counted from the lowest at each wavevector.", "The phonons' mesh has 2,890 wavevectors, and a listed mode's share of the heat is that of all its equivalent wavevectors together. The modes nearest Γ also stand for the longer waves that the mesh misses, so their shares, and those of the lowest frequencies, depend on the mesh.", "Tunnelling between branches is in the conductivity, and is left out of the shares of the heat and of the medians.", "The grains' walls are taken to scatter every phonon. The values by axis within one grain include tunnelling.", "Pa is taken as one isotope, and the defects that radioactive decay leaves in a real crystal, which lower its conductivity, are left out.", "Wavevectors q are in the reciprocal axes of the conventional cell.", "The vibrations are calculated without spin–orbit coupling, which can shift them with such heavy atoms.", "The remaining notes are on the crystal's structure and ground state.", "Few compounds of Pa have been made, so a missing competing phase is likelier than usual.", "The gap in r²SCAN is typically 20 to 30% too narrow, by our tests.", "With spin–orbit coupling a gap in r²SCAN is usually too narrow, so it needn't be nearer the real one than the gap without."], "caution": "Some of these results are doubtful; see the notes after them.", "structure": {"cell": {"a": 4.026, "c": 13.046}, "sites": [["La", "2a", 0, 0, 0], ["Pa", "2a", 0, 0, 0.3239], ["N", "4b", 0, 0.5, 0.3941], ["Te", "2a", 0, 0, 0.6626]], "relaxed_in": "r²SCAN", "starting_structure": "a calculated one from the Alexandria database"}, "values": {"conductivity_W_per_m_K": 7.9, "conductivity_by_axis_W_per_m_K": {"a": 11, "b": 11, "c": 2.1}, "isotopically_pure_conductivity_W_per_m_K": 8.1, "conductivity_in_100_nm_grains_W_per_m_K": 6.2, "conductivity_by_axis_within_one_100_nm_grain_W_per_m_K": {"a": 8.6, "b": 8.6, "c": 1.4}, "frequency_below_which_heat_is_carried_in_100_nm_grains_cm-1": {"50%": 85, "90%": 418}, "percent_of_heat_by_the_lowest_three_branches_in_100_nm_grains": 46, "lattice_thermal_diffusivity_mm2_per_s": 4.7, "isochoric_heat_capacity_MJ_per_m3_K": 1.68, "heat_carriers": {"median_free_path_nm": 17, "median_speed_km_per_s": 2.3, "median_lifetime_ps": 8.9, "percent_of_heat_capacity_that_carries_half_the_heat": 8.3}, "heat_carriers_along_the_best_direction": {"median_speed_km_per_s": 1.8, "median_lifetime_ps": 8.4, "percent_of_heat_capacity_that_carries_half_the_heat": 6.2}, "heat_carriers_along_the_worst_direction": {"median_speed_km_per_s": 1.8, "median_lifetime_ps": 19, "percent_of_heat_capacity_that_carries_half_the_heat": 0.36}, "frequency_below_which_heat_is_carried_cm-1": {"50%": 74, "90%": 406}, "percent_of_heat_by_frequency_cm-1": {"0 to 50": 27, "50 to 100": 37, "100 to 150": 13, "150 to 200": 3, "200 to 250": 0, "250 to 300": 0, "300 to 350": 2, "350 to 400": 8, "400 to 450": 6, "over 450": 4}, "percent_of_heat_by_branch": {"1": 14, "2": 26, "3": 15, "4": 7, "5": 5, "6": 6, "7 to 15": 27}, "modes_that_carry_the_most_heat": [{"branch": 3, "at": "q = (1/17, 0, 0)", "equivalent_wavevectors": 4, "frequency_cm-1": 24, "speed_km_per_s": 4.8, "lifetime_ps": 66, "percent_of_heat": 2.1}, {"branch": 2, "at": "q = (1/17, 1/17, 0)", "equivalent_wavevectors": 4, "frequency_cm-1": 21, "speed_km_per_s": 3.0, "lifetime_ps": 150, "percent_of_heat": 1.6}, {"branch": 2, "at": "q = (1/17, 0, 1/5)", "equivalent_wavevectors": 8, "frequency_cm-1": 17, "speed_km_per_s": 2.6, "lifetime_ps": 79, "percent_of_heat": 1.3}, {"branch": 2, "at": "q = (1/17, 0, 0)", "equivalent_wavevectors": 4, "frequency_cm-1": 15, "speed_km_per_s": 3.0, "lifetime_ps": 99, "percent_of_heat": 1.3}, {"branch": 3, "at": "q = (1/17, 0, 1/5)", "equivalent_wavevectors": 8, "frequency_cm-1": 27, "speed_km_per_s": 4.2, "lifetime_ps": 21, "percent_of_heat": 0.9}, {"branch": 3, "at": "q = (2/17, 0, 1/5)", "equivalent_wavevectors": 8, "frequency_cm-1": 48, "speed_km_per_s": 4.2, "lifetime_ps": 25, "percent_of_heat": 0.8}, {"branch": 3, "at": "q = (2/17, 1/17, 1/5)", "equivalent_wavevectors": 16, "frequency_cm-1": 51, "speed_km_per_s": 3.7, "lifetime_ps": 16, "percent_of_heat": 0.8}, {"branch": 2, "at": "q = (2/17, 1/17, 0)", "equivalent_wavevectors": 8, "frequency_cm-1": 33, "speed_km_per_s": 2.8, "lifetime_ps": 48, "percent_of_heat": 0.7}], "heat_capacity_weighted_anharmonic_linewidth_percent_of_frequency": 1.3, "cubic_forces_at_classical_thermal_displacements_percent_of_harmonic": 13, "four_phonon_percent_of_heat_carrying_phonons_scattering": 11, "tunnelling_percent_of_conductivity": 1}, "ground_state": {"method": "r²SCAN", "program": "dft", "energy_above_hull_meV_per_atom": 0, "magnetic_order": "none"}, "notes_on_the_results": {"notes": ["The conductivity would be 19% higher without four-phonon scattering, and 11% lower in the relaxation-time approximation.", "Our own correction for the longest sound waves, which phono3py's mesh samples poorly, gives 4% of the conductivity.", "By the fitted force constants, the lowest optical mode at Γ is 66 cm⁻¹, moving the atoms mostly perpendicular to c, with 73% of its kinetic energy on Te and 24% on Pa; and the lowest mode of the waves that double the cell, at the zone-boundary point q = (0, 0, 1), is 24 cm⁻¹, moving the atoms mostly perpendicular to c, with 60% of its kinetic energy on Pa and 29% on La. Under 40 cm⁻¹ the fit can be off by tens of cm⁻¹, and can hide a weak instability. A mode can be low because its atoms are heavy, so these shares needn't show which atom is held most loosely.", "A separate calculation of its harmonic spectrum, by frozen waves, found no imaginary mode at its own wavevectors."]}, "run_times": {"this_property": ["Drawing of randomly displaced supercells: 1 s on 4 vCPUs (AMD EPYC).", "r²SCAN single point, 138 runs: from 16 s (20 atoms, 12 k-points) to 56 s (30 atoms, 12 k-points) on 4 vCPUs (Intel Xeon), summing to 67 min.", "r²SCAN single point, 4 runs (30 atoms): from 16 s to 28 s (both of those: 3×3×3 k-mesh) on 16 vCPUs (Intel Xeon), summing to 90 s.", "r²SCAN DFPT permittivity and Born charges with their ground state (5 atoms, 243 k-points, 864-point k-mesh for the field's response in a reduced basis, 2,048-point k-mesh for the sum of the electric susceptibility): 5.3 min on 4 vCPUs (Intel Xeon).", "phono3py and FourPhonon, phonon Boltzmann transport with three-phonon scattering and randomly sampled four-phonon processes, after a fit of force constants to given forces (5 atoms, 2,890 three-phonon q-points): 2.1 min on 16 vCPUs (AMD EPYC).", "Together these used 5.8 vCPU-hours."]}}